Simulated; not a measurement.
{"formula": "Cs2TlRuOF5", "space_group": "I4mm", "property": "magnetic ground state among collinear orders", "method": {"name": "r²SCAN", "program": "dft", "known_error": "On insulators without a U in our tests, it told rightly whether a magnet has a net moment or is an antiferromagnet in 124 of 135, missed measured ordered moments by 0.4 μB on average, and gave an order to 9 of 22 that really have none. Its competing phases and elements may have used any of our builds. Put on one zero, their energies agreed within 0.13 meV per atom in nine of ten, but about one magnetic run in fifty ended in another state."}, "notes": ["The moments are spins alone, and a site's is that within a sphere whose radius is about 0.4 of its atom's shortest bond. That holds only a third to three quarters of a 4d or 5d ion's spin.", "A label such as F1 counts that element's sites, in the structure's order.", "The values with spin–orbit coupling rest on a further run, with no atom moved and the spins started along c. All the others leave it out.", "With spin–orbit coupling a gap in r²SCAN is usually too narrow, so it needn't be nearer the real one than the gap without.", "The magnetic orders were compared without spin–orbit coupling, which is strong on Ru, and can change which is lowest."], "caution": "Some of these results are doubtful; see the notes after them.", "values": {"magnetic_order": "antiferromagnetic", "kind_of_order_is_decided_in_this_method": true, "net_moment_μB_per_formula_unit": 0.0, "site_moments_μB": {"Ru": [0.91, -0.91], "O": [0.42, -0.42], "F1": [0.04, -0.04]}, "with_spin_orbit": {"sizes_of_spin_moments_μB": {"Ru": 0.9, "O": 0.42}}, "without_it_on_the_same_k_points": {"sizes_of_spin_moments_μB": {"Ru": 0.91, "O": 0.42}}, "list_of_orders": [{"order": "the ground state's order (spins opposed in half of the Ru–Ru pairs at 6.53 Å and all at 6.58 Å)", "energy_meV_per_magnetic_atom": -0.6}, {"order": "spins opposed in half of the Ru–Ru pairs at 6.53 Å and half at 6.58 Å", "energy_meV_per_magnetic_atom": -0.3}, {"order": "parallel spins", "energy_meV_per_magnetic_atom": 0}, {"order": "spins opposed in all of the Ru–Ru pairs at 6.53 Å and none at 6.58 Å", "energy_meV_per_magnetic_atom": 0.3}]}, "structure": {"cell": {"a": 6.584, "c": 9.148}, "sites": [["Cs", "4b", 0, 0.5, 0], ["Tl", "2a", 0, 0, 0.2451], ["Ru", "2a", 0, 0, 0.7625], ["O", "2a", 0, 0, 0.9568], ["F", "2a", 0, 0, 0.5391], ["F", "8c", 0.215, 0.215, 0.7501]], "relaxed_in": "r²SCAN", "starting_structure": "a calculated one from the Open Quantum Materials Database"}, "ground_state": {"method": "r²SCAN", "program": "dft", "energy_above_hull_meV_per_atom": 16}, "notes_on_the_results": {"notes": ["By their coarse meshes of k-points, the list's energies can be several meV off.", "The lowest orders that were compared lie within 1 meV per magnetic atom of each other, so in this method the crystal would order only below about 10 K, if at all, unless other pairs of spins couple more strongly.", "Spins are opposed in half of the Ru–Ru pairs at 6.53 Å and in all at 6.58 Å. The spins form alternating (110) layers, 4.7 Å apart. With its spins parallel, the net moment is 2.00 μB per formula unit, which counts the spin outside the spheres too.", "This is the lowest state found from five collinear starts. The list's distances and energies, per Ru, are from rougher runs with fewer k-points, on the structure relaxed from parallel spins. With the full k-points, and relaxed only where that promised a gain, this state lies 0.6 meV per Ru below parallel spins. Relaxing this order promised next to no gain, so its structure is the one to which the parallel start relaxed. The list leaves out the state without moments, which lies at +982.", "Without a U, the gap in r²SCAN of a compound with moments on an open d shell can be several times too narrow."]}}